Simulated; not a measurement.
{"formula": "Ti3Pt2In3", "space_group": "P-62m", "property": "magnetic moments under pressure", "method": {"name": "r²SCAN, from cells of slightly less and more volume with the shape and atoms relaxed, at 0 K", "program": "dft", "known_error": "In our tests of r²SCAN on three strongly magnetic metals, the net moment's fall with pressure was within 12% of the measured one in two of them, but three times too small in YFe₂, and in 29 crystals whose d ln m/d ln V was 1 or more, another meta-GGA found no magnetic order in half, and typically differed by a factor of two in the rest."}, "notes": ["The values leave out spin–orbit coupling.", "The remaining notes are on the crystal's structure and ground state.", "r²SCAN can give a metal moments that are too large, or that the real one lacks, and can choose the wrong order."], "caution": "The crystal's structure or ground state is in some doubt; see the notes after the results.", "structure": {"cell": {"a": 7.422, "c": 3.034}, "sites": [["Ti", "3f", 0.4076, 0, 0], ["Pt", "2d", "1/3", "2/3", 0.5], ["In", "3g", 0.7628, 0, 0.5]], "relaxed_in": "r²SCAN", "starting_structure": "a calculated one from the Alexandria database"}, "values": {"log_moment_slope_with_log_volume": 1.43, "hydrostatic_bulk_modulus_GPa": 133}, "ground_state": {"method": "r²SCAN", "program": "dft", "energy_above_hull_meV_per_atom": 0, "magnetic_order": "ferrimagnetic", "kind_of_order_is_decided_in_this_method": false}, "notes_on_the_results": {"notes": ["With 2% less and more volume (steps of 0.02 in ln V), and the shape and atoms relaxed, in the same magnetic order, the pressure changes by +2.79 and −2.53 GPa, which is a bulk modulus of 133 GPa. Each 1% of volume changes a by 0.29% and c by 0.41%.", "The integral of the spin density's size, which is 0.28 μB per atom, changes by −2.75% when squeezed and by +2.99% when stretched, so d ln m/d ln V is 1.43. The net moment changes by −0.008 and +0.008 μB per formula unit.", "The remaining notes are on the crystal's structure and ground state.", "The magnetic order is undecided, since most of the net moment is that of Ti spins, alone or in chains or layers, on which the other spins' couplings largely cancel, and no order was obtained that differs only in that these alternate."]}, "run_times": {"this_property": ["r²SCAN relaxation in a fixed cell, 8 runs (8 atoms, 784 k-points, spin-polarised): from 31 s (1 step) to 81 s (4 steps) on 16 vCPUs (AMD EPYC), summing to 7.0 min."]}}